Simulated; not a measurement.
{"series": "Er on Si's site in Si, at each charge, as a scatterer of heat", "what_changes": "the charge", "about": "These values are gathered from the members' own records, and the series may have further members that aren't given here. A pair of members is compared in the methods that have both. The methods disagree on it if two put it in opposite orders, each by more than any stated margin, and it's otherwise too close to tell if one is within that margin. Signs are counted likewise. A percentage is null where the mean size is within the margin. Agreement between methods doesn't show that they're right.", "quantities": [{"quantity": "the thermal resistivity that 1e20 defects per cm³ add at 300 K, in m K/kW", "methods_and_checks": ["Each value is from VASP's force constants in that method, our T-matrix for one defect, and phono3py's Boltzmann equation, with our own sum over the three lowest branches. HSE06 and PBEsol take part of their force constants from r²SCAN, so the three aren't independent. Scattering by free carriers is left out, and for dopants that give them the measured added resistivity is typically four times r²SCAN's. For other impurities r²SCAN's is typically off by a factor of 1.6, either way. Both missed our pass mark of 1.5. Defects nearly always lower the conductivity, so the tally of signs says little here."], "members": [{"member": "a charge of +1", "note": "It's rough in r²SCAN and HSE06, for a reason that its own record gives. In r²SCAN the guest has moved 0.8 Å off the site of the Si that it replaces, so it isn't a plain substitution.", "r²SCAN": 17.8, "HSE06": 17.5}, {"member": "a charge of −1", "note": "It's rough in r²SCAN and HSE06, for a reason that its own record gives. In r²SCAN the guest has moved 0.8 Å off the site of the Si that it replaces, so it isn't a plain substitution.", "r²SCAN": 21.5, "HSE06": 20.7}], "agreement": {"HSE06 against r²SCAN": {"on_each_member's_sign": {"agree": 2, "disagree": 0}, "on_each_pair's_order": {"agree": 1, "disagree": 0}, "mean_difference": -0.55, "mean_absolute_difference_as_percent_of_the_mean_size": 2.8, "mean_absolute_difference_in_changes_between_members_as_percent_of_their_mean_size": 13.5}}}, {"quantity": "the fall in the conductivity, as a mean over directions, at 300 K with 1e20 defects per cm³, in per cent", "methods_and_checks": ["Each value is from VASP's force constants in that method, our T-matrix for one defect, and phono3py's Boltzmann equation, with our own sum over the three lowest branches. HSE06 and PBEsol take part of their force constants from r²SCAN, so the three aren't independent. Scattering by free carriers is left out, and for dopants that give them the measured added resistivity is typically four times r²SCAN's. For other impurities r²SCAN's is typically off by a factor of 1.6, either way. Both missed our pass mark of 1.5. Defects nearly always lower the conductivity, so the tally of signs says little here."], "members": [{"member": "a charge of +1", "note": "It's rough in r²SCAN and HSE06, for a reason that its own record gives. In r²SCAN the guest has moved 0.8 Å off the site of the Si that it replaces, so it isn't a plain substitution.", "r²SCAN": 73.9, "HSE06": 74.5}, {"member": "a charge of −1", "note": "It's rough in r²SCAN and HSE06, for a reason that its own record gives. In r²SCAN the guest has moved 0.8 Å off the site of the Si that it replaces, so it isn't a plain substitution.", "r²SCAN": 77.3, "HSE06": 77.6}], "agreement": {"margin": 1.0, "HSE06 against r²SCAN": {"on_each_member's_sign": {"agree": 2, "disagree": 0}, "on_each_pair's_order": {"agree": 1, "disagree": 0}, "mean_difference": 0.45, "mean_absolute_difference_as_percent_of_the_mean_size": 0.6, "mean_absolute_difference_in_changes_between_members_as_percent_of_their_mean_size": 8.8}}}, {"quantity": "the guest's mean stiffness against being moved alone, as a change in per cent from that of the atom that it replaces", "methods_and_checks": ["Each value is from VASP's force constants in that method, our T-matrix for one defect, and phono3py's Boltzmann equation, with our own sum over the three lowest branches. HSE06 and PBEsol take part of their force constants from r²SCAN, so the three aren't independent. Scattering by free carriers is left out, and for dopants that give them the measured added resistivity is typically four times r²SCAN's. For other impurities r²SCAN's is typically off by a factor of 1.6, either way. Both missed our pass mark of 1.5."], "members": [{"member": "a charge of +1", "note": "It's rough in r²SCAN and HSE06, for a reason that its own record gives. In r²SCAN the guest has moved 0.8 Å off the site of the Si that it replaces, so it isn't a plain substitution.", "r²SCAN": -37.0, "HSE06": -39.0}, {"member": "a charge of −1", "note": "It's rough in r²SCAN and HSE06, for a reason that its own record gives. In r²SCAN the guest has moved 0.8 Å off the site of the Si that it replaces, so it isn't a plain substitution.", "r²SCAN": -48.0, "HSE06": -48.0}], "agreement": {"margin": 2.0, "HSE06 against r²SCAN": {"on_each_member's_sign": {"agree": 2, "disagree": 0}, "on_each_pair's_order": {"agree": 1, "disagree": 0}, "mean_difference": -1.0, "mean_absolute_difference_as_percent_of_the_mean_size": 2.4, "mean_absolute_difference_in_changes_between_members_as_percent_of_their_mean_size": 18.2}}}]}